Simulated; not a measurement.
{"formula": "Cu2CdSnTe4", "space_group": "I-42m", "property": "core-level binding energy in X-ray photoemission", "of": {"line": "Cu 2p3/2"}, "method": {"name": "HSE06 without the valence electrons' spin–orbit coupling, with a core electron taken out of one atom in a supercell of 64 atoms, and the valence electrons relaxed (ΔSCF)", "program": "dft", "known_error": "In our tests without moments, this calculation in HSE06 put 15 measured lines of elements past Ti too low by 0.4 to 2.8 eV, so only differences between one element's crystals should be set against measurements."}, "notes": ["The hole leaves the supercell charged. The DFT code adds 0.12 eV for its periodic images, with the electrons' permittivity of 13.9 to 15.6 that it gives in r²SCAN.", "Counted from the valence band's top, an energy tells as much of that top as of the atom's charge, and a spectrum that is counted from the Fermi level would lie higher.", "If the valence band's top is mainly of the p states of Te, spin–orbit coupling would raise it, and the energy with it, by tenths of an eV.", "The energies are the calculation's own, with no measured line to set their scale. In the supercell, the DFT code's search for a lower state of the electrons was off. Satellites, vibrations and surfaces are left out.", "The remaining notes are on the crystal's structure and ground state.", "r²SCAN+rVV10 puts Cu's and Ag's filled d levels too high, so such a compound's gap is typically 0.6 to 1.1 eV too narrow, and can close.", "With spin–orbit coupling a gap in r²SCAN+rVV10 is usually too narrow, so it needn't be nearer the real one than the gap without."], "structure": {"cell": {"a": 6.218, "c": 12.299}, "sites": [["Cu", "4d", 0, 0.5, 0.25], ["Cd", "2a", 0, 0, 0], ["Sn", "2b", 0, 0, 0.5], ["Te", "8i", 0.2479, 0.2479, 0.358]], "relaxed_in": "r²SCAN+rVV10", "starting_structure": "a calculated one from the Materials Project"}, "values": {"binding_energy_from_the_valence_band_top_eV": 930.04, "counted_from": "the valence band's top"}, "ground_state": {"method": "r²SCAN+rVV10", "program": "dft", "energy_above_hull_meV_per_atom": 12, "magnetic_order": "none"}, "notes_on_the_results": {"notes": ["The same calculation in plain r²SCAN gives 935.76 eV. Part of that difference is the core's own, and alike in all of the element's crystals."]}, "run_times": {"this_property": ["HSE06 single point (8 atoms, 72 k-points): 36 s on 16 vCPUs (AMD EPYC).", "r²SCAN DFPT permittivity and Born charges with their ground state (8 atoms, 147 k-points, 9×9×9 k-mesh for the density and further k-points of its own for the field's response): 71 s on 16 vCPUs (AMD EPYC).", "pydefect, image-charge correction: 2 s on 4 vCPUs (AMD EPYC).", "HSE06 ΔSCF core-level binding energy from a ground state and a spin-polarised core-hole run (64 atoms, 9 k-points): 1.7 h on 32 vCPUs (Intel Xeon).", "r²SCAN+rVV10 single point (8 atoms, 72 k-points): 12 s on 4 vCPUs (AMD EPYC).", "r²SCAN single point (8 atoms, 72 k-points): 8 s on 4 vCPUs (AMD EPYC).", "r²SCAN ΔSCF core-level binding energy from a ground state and a spin-polarised core-hole run (64 atoms, 9 k-points): 3.3 min on 16 vCPUs (AMD EPYC).", "Together these used 56 vCPU-hours."]}}